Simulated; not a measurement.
{"formula": "La2Zr2O7", "space_group": "Fd-3m", "property": "barrier to an ion's migration", "of": {"ion": "O", "charge": -2, "mechanism": "interstitial", "path": "the easiest"}, "method": {"name": "r²SCAN in a supercell, on paths from nudged elastic bands in the learned potential PET-MAD", "program": "The DFT code, with UPET 0.3.1 and ASE 3.30 for the paths", "known_error": "For insulators' own interstitials we have compared only four barriers with measurements, and plain r²SCAN was 0.2 to 0.4 eV too low for F in three fluorites, and 0.06 for Ag in AgBr; the highest of those barriers is about 1.0 eV."}, "notes": ["The barrier is the least energy, above the lowest form of one isolated interstitial, at which the hops that were found join into an endless path. The energy to make the interstitial, its binding to other defects, and zero-point motion are left out.", "The potential's own values, the hops' lengths and the size corrections come from structures that the learned potential PET-MAD relaxed and DFT didn't. The potential was trained on r²SCAN, and has no notion of charge.", "Each energy has its own size correction, for the strain between the defect and its periodic copies, which the potential finds in a cell of 176 atoms.", "Fixed settings of the search for hops, unless a run says otherwise: BFGS relaxes the defect's forms to 0.015 eV/Å or for 150 steps, whichever comes first. A band starts with 5 to 9 images between its ends, and has springs of 1 eV/Å² and the improved tangent. FIRE moves it to 0.3 eV/Å or for 25 steps, and then, with its top image climbing and looser limits for the others, to 0.04 eV/Å or for 80 steps. A band that passes a resting place is split there. A top image that hasn't settled is then moved on its own, by BFGS. A hop is given up if its ends relax to other places, if over 0.12 eV/Å is left on its top image, or if an atom jumps over 2.2 Å between images. In a larger cell BFGS relaxes each form and saddle to 0.01 eV/Å or for 110 steps, with a saddle kept from moving along its band. Any band still running 120 minutes into the search is stopped, and so is any relaxation at 180 minutes.", "Fixed settings of DFT's correction of a hop: it takes up to 10 quasi-Newton steps, which start from the potential's force constants and move no atom over 0.2 Å. They end once the next is predicted to change the energy by under 0.02 eV, or 0.06 after the last that is allowed, and that change is added. A saddle whose first forces reach 0.15 eV/Å (rms) is also tested by a step off it, if any step is left.", "The remaining notes are on the crystal's structure and ground state.", "The gap in r²SCAN is typically 20 to 30% too narrow, by our tests."], "caution": "Some of these results are doubtful; see the notes after them.", "structure": {"origin_choice": 2, "cell": {"a": 10.814}, "sites": [["La", "16c", 0, 0, 0], ["Zr", "16d", 0.5, 0.5, 0.5], ["O", "8a", 0.125, 0.125, 0.125], ["O", "48f", 0.4184, 0.125, 0.125]], "relaxed_in": "r²SCAN", "starting_structure": "a measured one from the Crystallography Open Database"}, "values": {"barrier_eV": 2.66, "path_crosses_the_crystal": "in all three directions", "hops_calculated_in_DFT": [{"between": "two like interstitial sites", "atoms_move_by_Å": [3.85, 2.23], "saddle_above_the_lowest_form_eV": 2.66}], "neighbours_of_the_ion_that_moves_farthest": {"at_the_limiting_saddle": "1 Zr at 2.29 Å and 2 La at 2.33 Å", "nearest_other_atom_there": "O at 2.46 Å", "nearest_Zr_there_had_they_not_moved": "2.47 Å", "nearest_Zr_when_it_is_on_its_lattice_site": "2 at 2.11 Å"}, "size_correction_in_the_barrier_eV": 0.15, "by_the_learned_potential_alone": {"barrier_eV": 2.49, "energies_along_the_limiting_hop_without_size_correction_eV": [0.0, 0.48, 1.17, 1.86, 2.28, 2.34, 2.24, 1.74, 1.28, 0.66, 0.0], "limiting_hop_bows_by_Å": 1.3}}, "ground_state": {"method": "r²SCAN", "program": "dft", "energy_above_hull_meV_per_atom": 0, "magnetic_order": "none"}, "notes_on_the_results": {"notes": ["The supercell has 88 atoms and repeats every 10.8 Å, with the crystal's lattice held. The interstitial is made by adding O²⁻, against a uniform background charge, so no polaron goes with it.", "As the potential relaxes it, without DFT, the interstitial is at (0.12, 0.12, 0.62), with 4 Zr at 2.17 Å and 6 O at 2.50 Å.", "On the potential's interstitial and saddle, r²SCAN found forces of 0.11 eV/Å (rms). Relaxing them in r²SCAN moved atoms by up to 0.07 Å. That took 1 step for the interstitial and 1 step for the saddle.", "In the supercell the potential has 2.34 eV for the saddle that limits its own easiest path, and on the same structures, with no atom moved, a second potential, PET-OMat, has 2.38 eV.", "The search follows a limited number of forms and hops, and can miss a lower path. Of 2 candidate hops, 1 was followed to a saddle.", "The remaining notes are on the crystal's structure and ground state.", "Learned potentials relaxed some other structures of this formula and put them higher, and DFT didn't calculate them, so one may still be lower."]}, "run_times": {"this_property": ["The learned potential PET-MAD, relaxations and nudged elastic bands for an interstitial's hops (89 atoms, at least 1 path, minima and saddles relaxed again with 177 atoms): 5.6 min on 16 vCPUs (Intel Xeon).", "The learned potential PET-MAD, finite-difference Hessian to precondition DFT's steps, 2 runs (89 atoms): 72 to 76 s each on 4 vCPUs (Intel Xeon).", "r²SCAN single point, 4 runs (89 atoms, 1 k-point, charged cell): 42 to 51 s each on 4 vCPUs (AMD EPYC), summing to 3.1 min.", "Together these used 1.9 vCPU-hours."]}}